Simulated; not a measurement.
{"formula": "C7H3AgN2O6", "space_group": "P2_1/c", "property": "effective masses", "method": {"name": "r²SCAN+rVV10 without spin–orbit coupling or phonons, as the bare bands' conductivity masses, averaged over each edge's carriers at 300 K", "program": "The DFT code and BoltzTraP2 26.3.1"}, "notes": ["A carrier's mass is the harmonic mean over directions.", "The distance to the next band is the least at one k-point, among the states within 0.1 eV of the edge.", "Values are capped at 50 mₑ. A heavier mass is only rough, and the interpolation's noise can make it far too light.", "Coordinates of k are in the reciprocal axes of the conventional cell.", "The remaining notes are on the crystal's structure and ground state.", "r²SCAN+rVV10 puts Cu's and Ag's filled d levels too high, so such a compound's gap is typically 0.6 to 1.1 eV too narrow, and can close."], "caution": "Some of these results are doubtful; see the notes after them.", "values": {"electron_mass_mₑ": 2.8, "electron_masses_by_direction_mₑ": {"along a": 1.5, "along b": 4.8, "normal to the ab plane": 5.5}, "electron_density_of_states_mass_mₑ": 2.8, "effective_density_of_conduction_states_at_300_K_per_cm3": 1.2e+20, "conduction_bottom_at": "zone-boundary point k = (0.5, 0, 0)", "distance_to_the_next_conduction_band_eV": 0.0, "hole_mass_mₑ": 11, "hole_masses_by_direction_mₑ": {"along a": 3.7, "along b": "over 50", "normal to the ab plane": "over 50"}, "hole_density_of_states_mass_mₑ": 12, "effective_density_of_valence_states_at_300_K_per_cm3": 9.9e+20, "valence_top_at": "zone-boundary point k = (0.5, 0.5, 0)", "distance_to_the_next_valence_band_eV": 0.0}, "structure": {"cell": {"a": 5.401, "b": 9.082, "c": 16.032, "beta": 94.17}, "sites": [["Ag", "4e", 0.186, 0.0882, 0.4698], ["C", "4e", 0.2201, 0.5117, 0.6753], ["C", "4e", 0.3108, 0.5434, 0.1411], ["C", "4e", 0.3432, 0.6373, 0.2876], ["C", "4e", 0.3251, 0.0622, 0.111], ["C", "4e", 0.3228, 0.5113, 0.7573], ["C", "4e", 0.4531, 0.5613, 0.2247], ["C", "4e", 0.4565, 0.6376, 0.368], ["O", "4e", 0.0821, 0.1061, 0.9189], ["O", "4e", 0.1081, 0.1543, 0.7877], ["O", "4e", 0.0985, 0.5997, 0.1344], ["O", "4e", 0.1263, 0.7339, 0.9156], ["O", "4e", 0.4129, 0.0312, 0.5866], ["O", "4e", 0.4352, 0.7131, 0.5048], ["N", "4e", -0.0057, 0.5972, 0.6549], ["N", "4e", 0.3313, 0.7113, 0.4344], ["H", "4e", 0.1651, 0.6899, 0.2741], ["H", "4e", 0.2423, 0.0598, 0.0477], ["H", "4e", 0.2322, 0.5688, 0.8057]], "relaxed_in": "r²SCAN+rVV10", "starting_structure": "a measured one from the Crystallography Open Database"}, "ground_state": {"method": "r²SCAN+rVV10", "program": "dft", "energy_above_hull_meV_per_atom": 531, "magnetic_order": "none"}, "notes_on_the_results": {"notes": ["The valence band comes within 0.02 eV of its top at the zone-boundary point k = (0.5, 0, 0) too.", "Holes, whose edge lies at the zone-boundary point k = (0.5, 0.5, 0): 3.71 mₑ along a, 170 along b and 270 normal to the ab plane, with a harmonic mean of 10.8. Their band comes within 0.02 eV of that edge at the zone-boundary point k = (0.5, 0, 0), where the gap counts as direct. Their density-of-states mass, with all bands and valleys, is 11.6 mₑ. Two bands meet at the edge, to within 5 meV.", "The gap of these bands, 1.16 eV, is well under HSE06's with spin–orbit coupling, 2.32, so their edges may be other states than the real ones, or have other shapes.", "The remaining notes are on the crystal's structure and ground state.", "Its volume ends 8% smaller and its cell's b ends 7% shorter than in the measured structure from which it began. The calculation leaves out thermal and zero-point expansion."], "on_the_method": {"known_error": "We have no test on bands as narrow as its holes', whose masses depend strongly on the functional, and whose real carriers often hop as small polarons."}}, "run_times": {"this_property": ["r²SCAN+rVV10 single point with band energies, 6 runs (76 atoms, 16 k-points): from 7 s (bands at 1 k-point) to 2.1 min (bands at 320 k-points) on 16 vCPUs (AMD EPYC), summing to 6.6 min.", "BoltzTraP2, band interpolation and Boltzmann transport (76 atoms, 10 bands, 243 irreducible k-points): 3 s on 4 vCPUs (Intel Xeon).", "Together these used 1.8 vCPU-hours."]}}